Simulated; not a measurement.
{"formula": "Ba2BiPuO6", "space_group": "C2/m", "property": "orbital make-up of the electronic states", "method": {"name": "r²SCAN+U (U = 1 eV on Pu), with Löwdin's projections of the states", "program": "dft", "known_error": "We haven't tested it with a U on an f shell, and without a U another choice of orbitals often changes a share by 10 to 60% of itself, and typically moves a centre by 0.1 eV, or by 0.3 for an early metal's d and 0.7 for a metal's p."}, "notes": ["The DFT code projects the states on free atoms' orbitals, made orthogonal by Löwdin's method, and our own script averages over energy, so counts and shares are approximate.", "A shell's centre is the mean energy of the middle 80% of its filled states, over all its element's atoms, and its marks are the means around their 10% and 90% points. Its count includes its share of the bonds, so a formally empty shell has one too.", "What a shell has below the lowest energy that is counted, as in the 2s bands of N, O and F, is left out, so its count can be short.", "Energies are from the valence-band top, and states are counted down to −12 eV, or −17 for Ba 5p and Bi 6s. A shell may have gaps between its marks, so its centre is a mean and needn't be a level. Weight in a distant band can pull a mark far out, and the centre too.", "The U lowers the filled states of the shell that it acts on and raises the empty ones, so these figures depend on its size.", "In reality the 5f states of Pu are much changed by spin–orbit coupling and by correlation, which are left out, so their figures are only a rough guide.", "The shares of the highest filled and the lowest empty state are means over any states that are degenerate with them. Those within 0.3 eV can differ, since a flatter band nearby can outweigh that state.", "The rest of the states lies in shells that aren't named, such as most elements' outer s, or in no orbital, as between the atoms. Most metals' empty p shells aren't projected on, so their neighbours' counts and shares take in part of that weight.", "The empty d shell of Ba is projected on for the shares, and not for the counts.", "The d shells of Ba and Pu are wide enough to take in part of the neighbours' states, so their weight in the filled states can be too high.", "These states are calculated without spin–orbit coupling, which would split Ba 5p and Bi 6p.", "The remaining notes are on the crystal's structure and ground state.", "With spin–orbit coupling a gap in r²SCAN+U is usually too narrow, so it needn't be nearer the real one than the gap without.", "r²SCAN+U can choose the wrong magnetic order, or give one to a crystal that really has none."], "caution": "The crystal's structure or ground state is in some doubt; see the notes after the results.", "values": {"filled_shells": {"Ba 5p": {"electrons_per_atom": 5.9, "centre_eV": -11.61, "lower_mark_eV": -11.8, "upper_mark_eV": -11.0}, "Bi 6s": {"electrons_per_atom": 1.7, "centre_eV": -8.31, "lower_mark_eV": -10.7, "upper_mark_eV": -0.3}, "Bi 6p": {"electrons_per_atom": 1.3, "centre_eV": -4.08, "lower_mark_eV": -4.7, "upper_mark_eV": -2.5}, "Pu 6d": {"electrons_per_atom": 1.7, "centre_eV": -3.4, "lower_mark_eV": -6.9, "upper_mark_eV": -2.6}, "Pu 5f": {"electrons_per_atom": 4.7, "centre_eV": -1.76, "lower_mark_eV": -3.1, "upper_mark_eV": -0.4}, "O 2p": {"electrons_per_atom": 5.0, "centre_eV": -2.46, "lower_mark_eV": -4.2, "upper_mark_eV": -1.1}}, "shares_within_0.3_eV_of_the_valence_band_top_percent": {"O 2p": 53, "Pu 5f": 22, "Bi 6s": 15, "Ba 5d": 1, "Pu 6d": 1, "the rest": 6}, "shares_within_0.3_eV_of_the_conduction_band_bottom_percent": {"Pu 5f": 87, "O 2p": 7, "Bi 6p": 3, "Ba 5d": 1, "the rest": 3}, "shares_of_the_highest_filled_state_percent": {"O 2p": 44, "Pu 5f": 34, "Bi 6s": 14, "Ba 5d": 2, "the rest": 5}, "shares_of_the_lowest_empty_state_percent": {"Pu 5f": 98, "O 2p": 1, "Ba 5d": 1, "the rest": 1}}, "structure": {"cell": {"a": 10.724, "b": 6.195, "c": 6.263, "beta": 125.48}, "sites": [["Ba", "4i", 0.2497, 0, 0.7406], ["Bi", "2a", 0, 0, 0], ["Pu", "2d", 0, 0.5, 0.5], ["O", "4i", 0.2617, 0, 0.18], ["O", "8j", 0.0459, 0.259, 0.3077]], "relaxed_in": "r²SCAN+U (U = 1 eV on Pu)", "starting_structure": "a calculated one, made by putting other elements into a structure from the Materials Project or the Crystallography Open Database and relaxing it with the learned potential PET-OMat"}, "ground_state": {"method": "r²SCAN+U", "program": "dft", "energy_above_hull_meV_per_atom": 0, "magnetic_order": "antiferromagnetic"}, "notes_on_the_results": {"notes": ["The highest energy at which Ba 5p holds most of the states is −11.40 eV, and the next band begins 1.65 eV above that.", "The remaining notes are on the crystal's structure and ground state.", "The ground state's moments on plutonium are the spins alone, without the orbital moments that spin–orbit coupling brings. The real moments on plutonium, and their order, may be quite different, or they may vanish.", "The electrons with a U may settle in several states, and this is the lowest that a search found in this cell."]}, "run_times": {"this_property": ["r²SCAN+U single point with density of states, 2 runs (20 atoms, 75 k-points, 726-point k-mesh for the density of states, spin-polarised): 99 s to 2.5 min each on 16 vCPUs (Intel Xeon).", "Of these, the runs added for the analysis of the shells (methods run: r²SCAN+U) used 26 vCPU-minutes.", "Of these, the runs added for the analysis of the band edges (methods run: r²SCAN+U) used 39 vCPU-minutes.", "A calculation may also rest on runs that weren't added for it."]}}